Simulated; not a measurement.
{"formula": "CaCu6Sn6", "space_group": "Immm", "property": "electric field gradients and quadrupole couplings", "method": {"name": "r²SCAN", "program": "dft", "known_error": "In our tests on 74 crystals, 83 quadrupole couplings of various elements lay typically 10% from the measured ones, and within 25% four times in five, though small ones can be far off."}, "notes": ["The gradients are for atoms at rest. Vzz is the tensor's principal value of largest size. A coupling is the size of eQVzz/h, for the isotope's tabulated quadrupole moment Q (Stone, IAEA, INDC(NDS)-0833, 2021). A site's number counts its element's sites in the structure's order.", "Spin–orbit coupling is left out, which can move the gradients at and beside Sn. In our tests it moved some heavy elements' by next to nothing, and Bi's in Bi₂Se₃ by over half.", "The remaining notes are on the crystal's structure and ground state.", "r²SCAN puts grey tin, the reference for Sn, about 0.1 eV per atom too far below white tin, the metal (against the real difference in Mehl et al., arXiv:2010.07168). So a metal's formation energy can be about 0.1 eV too high for each Sn atom, as our fit to measured intermetallics also finds, with a wide scatter. That changes its energy above the hull only where elemental Sn is a competing phase."], "caution": "Some of these results are doubtful; see the notes after them.", "structure": {"cell": {"a": 5.554, "b": 8.964, "c": 9.633}, "sites": [["Ca", "2a", 0, 0, 0], ["Cu", "4h", 0, 0.249, 0.5], ["Cu", "8k", 0.25, 0.25, 0.25], ["Sn", "4g", 0, 0.3387, 0], ["Sn", "4i", 0, 0, 0.3348], ["Sn", "4j", 0.5, 0, 0.1665]], "relaxed_in": "r²SCAN", "starting_structure": "a calculated one from the Alexandria database"}, "values": {"sites": {"Ca": {"Vzz_1e21_V_per_m2": -0.38, "asymmetry": 0.99, "isotope": "43Ca", "quadrupole_coupling_size_MHz": 0.378, "highest_NQR_line_MHz": 0.072}, "Cu1": {"Vzz_1e21_V_per_m2": 1.12, "asymmetry": 0.64, "Vzz_axis": "along b", "isotope": "63Cu", "quadrupole_coupling_size_MHz": 5.98, "highest_NQR_line_MHz": 3.19}, "Cu2": {"Vzz_1e21_V_per_m2": 1.28, "asymmetry": 0.49, "Vzz_axis": "at 32° to its shortest bond (to Sn)", "isotope": "63Cu", "quadrupole_coupling_size_MHz": 6.8, "highest_NQR_line_MHz": 3.53}, "Sn1": {"Vzz_1e21_V_per_m2": -9.41, "asymmetry": 0.01}, "Sn2": {"Vzz_1e21_V_per_m2": -14.7, "asymmetry": 0.87}, "Sn3": {"Vzz_1e21_V_per_m2": 11.4, "asymmetry": 0.37}}}, "ground_state": {"method": "r²SCAN", "program": "dft", "energy_above_hull_meV_per_atom": 103, "magnetic_order": "none"}, "notes_on_the_results": {"notes": ["At Cu1, a coarser mesh of k-points changes the gradient by 5%.", "By Löwdin's projections, Cu1's d orbitals hold 9.76 electrons, and dxy + dx²−y² − (dxz + dyz)/2 − dz² is +0.03, with z along the axis of Vzz; Cu2's d orbitals hold 9.76 electrons, and dxy + dx²−y² − (dxz + dyz)/2 − dz² is +0.03, with z along the axis of Vzz. These counts move charge from anions to cations, so they compare only between sites with like neighbours, and to about 0.03 electron. A positive imbalance makes Vzz more positive, but uneven p orbitals, which aren't counted, often outweigh it.", "At Ca, Sn1, Sn2 and Sn3, a coarser mesh of k-points may change the gradient by up to a quarter, or by 0.04 × 10²¹ V/m² where it is small.", "Where the asymmetry is near 1, Vzz's sign and axis say little."]}, "run_times": {"this_property": ["r²SCAN single point with electric field gradients, 2 runs (13 atoms): 8 s (360 k-points) and 17 s (768 k-points) on 16 vCPUs (AMD EPYC).", "r²SCAN single point (13 atoms, 360 k-points): 14 s on 16 vCPUs (AMD EPYC).", "Together these used 10 vCPU-minutes."]}}